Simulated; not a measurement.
{"material": "amorphous Hf₂Si₂O₅N₂", "defect": "interstitial K", "method": "These results are calculated by density functional theory, in the hybrid HSE06 unless a key names another functional. The film is modelled by 6 periodic cells, with no surface, which were chosen from 12 for a low energy, a wide gap and few dangling bonds. First the learned potential PET-MAD-S 1.6 quenched them from the melt at about 70 K/ps, with springs to keep hot anions from pairing. r²SCAN then aged each by keeping whichever of over 100 local disturbances lowered it, and r²SCAN+rVV10 relaxed it to zero stress. Plain r²SCAN then relaxed its atoms once more. Each site is a random hollow of a cell. The film only relaxes about the defect, and isn't melted or annealed with it, so an impurity that was there during growth may be bonded otherwise. The search can move the defect by a bond or more, and to another place at each charge. Our plane-wave PAW DFT code relaxed each charge at fixed volume and spin, first in r²SCAN (500 eV) from distorted starts and from the neighbouring charges' structures, and then in HSE06 (450 eV) from the best of those, at Γ. Spin–orbit coupling and zero-point motion are left out. Charged cells have Kumagai and Oba's correction, and vertical levels that of Gake et al., both in our own code, with the film's dielectric constants from perturbation theory in r²SCAN, at Γ in one to three of its cells.", "known_error": "In our tests, mostly on vacancies, H and main-group guests in oxides and nitrides, a site's thermodynamic level in HSE06 moved by 0.05 eV in VASP at the same structures (root mean square), by 0.2 in a cell four times as large, and by 0.2 with 60% more starts, which moved a mean of six sites by 0.1. Most hardly moved, and a few by 1 eV or more. Those starts moved HSE06's vertical levels by 0.4 eV, and formation energies in both HSE06 and r²SCAN by 0.2, apart from two sites in Si₃N₄. Where we compared them, HSE06's gaps of such cells lay from about 1.5 eV under measured ones (SiO₂ and AlN) to about 1 over (Nb₂O₅), so whether a level near an edge is in a real film's gap isn't settled.", "check_against_measurements": "We found no measured level of an identified defect in an amorphous nitride. In HSE06, eleven vertical levels in amorphous oxides were 0.9 eV from measured absorption, photoemission and detrapping energies (root mean square), which misses our bar of 0.6, though an absorption also has the attraction that these leave out. The error in a change was 1.2 eV, against 2.1 for predicting none. HSE06's thermodynamic levels in two silicate glasses failed against redox potentials in melts: under 80% of pairs were in order, and changes were worse than predicting none. A melt compensates each charge and these cells don't, and the errors follow the defect's charge, by about 1 eV for each unit.", "definitions": "A level is the Fermi level at which two relaxed charges are equal in energy, whatever barrier lies between them. A vertical level keeps the atoms of its first charge, and has no attraction between electron and hole. Each method's edges are its own highest filled and lowest empty levels of the same cell with nothing added. They can be tail states, and they and the film's own traps can lie on the miscoordinated atoms that a fast quench leaves. U is the level at which a charge gains an electron less that at which it loses one. It is given only at sites where every carrier is on or beside the defect, and the spin on the K changes in both steps with no bond between anions made or broken, so its mean needn't be the difference of the mean levels. A carrier counts as spread if under about half of it lies in a sphere of 15 atoms' volume. So small a cell can't hold a shallow, hydrogen-like state. A state with no unpaired electron is spin-restricted. Each method has its own state of each charge, which is the lowest that it found, except that one with a spread carrier has to be 0.7 eV lower to count, and one with a carrier trapped elsewhere 0.5 eV. Charges that weren't tried can be lower, as the film itself can trap further carriers. A bond is any contact within 0.45 Å of the covalent radii's sum that no third atom bridges at over 80°. Formation energies have the Fermi level at the method's own valence edge, and exchange atoms with bcc K. They leave out what the glass itself gained, where undoing the defect shows a gain. If the K held all the change, its formal valence would be the charge. An atom's spin or share is that in its Voronoi cell.", "charges_tried": ["+1", "0"], "site": "6 of 6", "place_angstrom": [0.37, 10.32, 4.27], "the_host_cells_atoms_by_number_of_bonds_in_r2scan": {"Hf": {"5": 5, "6": 11, "7": 4}, "N": {"3": 12, "4": 8}, "O": {"2": 18, "3": 31, "4": 1}, "Si": {"4": 18, "5": 2}}, "structure_before_relaxing_made_from_the_r2scan_host": {"lattice_angstrom": [[11.024, -0.077, -0.093], [-0.079, 11.324, 0.432], [-0.09, 0.417, 10.899]], "positions_angstrom": {"Hf1": [6.09, 1.53, 8.98], "Hf2": [8.43, 10.49, 3.09], "Hf3": [1.58, 3.59, 2.9], "Hf4": [5.06, 10.51, 1.46], "Hf5": [4.3, 9.34, 9.01], "Hf6": [10.62, 0.95, 1.78], "Hf7": [9.83, 2.17, 5.11], "Hf8": [8.04, 10.81, 10.85], "Hf9": [10.64, 4.67, 10.72], "Hf10": [9.04, 4.27, 2.69], "Hf11": [8.97, 3.08, 8.25], "Hf12": [4.2, 6.08, 1.06], "Hf13": [1.22, 7.35, 8.74], "Hf14": [5.39, 2.86, 1.69], "Hf15": [4.66, 0.62, 5.71], "Hf16": [7.58, 7.58, 1.77], "Hf17": [5.88, 6.02, 4.32], "Hf18": [6.83, 9.03, 6.54], "Hf19": [0.62, 0.16, 7.28], "Hf20": [3.32, 4.26, 9.53], "N21": [4.47, 4.18, 0.36], "N22": [9.35, 8.42, 0.52], "N23": [6.38, 4.64, 5.89], "N24": [2.34, 3.89, 4.8], "N25": [6.11, 8.58, 8.34], "N26": [2.77, 8.55, 7.94], "N27": [10.35, 4.59, 8.78], "N28": [3.22, 1.87, 6.71], "N29": [10.28, 10.21, 2.36], "N30": [0.1, 7.03, 10.56], "N31": [4.55, 11.36, 8.29], "N32": [3.53, 11.46, 4.35], "N33": [8.59, 0.63, 0.89], "N34": [2.95, 11.33, 1.57], "N35": [6.99, 7.4, 5.27], "N36": [7.08, 9.57, 1.71], "N37": [0.62, 6.29, 7.1], "N38": [1.99, 0.59, 9.16], "N39": [8.11, 6.02, 3.23], "N40": [8.09, 1.12, 8.86], "O41": [8.86, 3.36, 10.31], "O42": [8.59, 8.53, 3.56], "O43": [5.82, 3.94, 3.45], "O44": [9.76, 11.42, 6.86], "O45": [5.31, 10.02, 5.45], "O46": [4.89, 7.45, 10.23], "O47": [0.99, 9.53, 0.45], "O48": [0.25, 1.16, 10.98], "O49": [2.34, 5.95, 9.48], "O50": [0.98, 5.07, 1.56], "O51": [7.14, -0.26, 6.49], "O52": [7.63, 3.17, 1.69], "O53": [4.08, 6.22, 5.09], "O54": [8.42, 1.95, 6.56], "O55": [4.57, 9.25, 2.95], "O56": [1.57, 3.82, 7.44], "O57": [10.68, 3.61, 3.78], "O58": [8.69, 10.21, 8.87], "O59": [9.91, 6.76, 5.06], "O60": [10.83, 1.75, 8.39], "O61": [9.41, 0.84, 3.57], "O62": [9.27, 7.57, 8.9], "O63": [6.63, 5.94, 8.47], "O64": [1.45, 6.4, 4.51], "O65": [0.75, 8.58, 5.9], "O66": [3.11, 8.83, 5.13], "O67": [4.48, 4.62, 7.97], "O68": [5.93, 1.95, 5.16], "O69": [1.47, 3.31, 10.19], "O70": [11.08, 9.4, 8.26], "O71": [7.42, 7.37, 10.6], "O72": [0.76, 1.85, 5.85], "O73": [6.83, 3.38, 8.17], "O74": [10.47, 2.99, 1.45], "O75": [3.44, 2.48, 2.37], "O76": [6.36, 2.54, 10.73], "O77": [8.83, 8.86, 6.69], "O78": [1.34, 1.47, 2.88], "O79": [6.04, 11.15, 10.55], "O80": [9.16, 5.91, 11.56], "O81": [8.17, 3.26, 4.29], "O82": [3.55, 10.05, 10.79], "O83": [10.08, 3.82, 6.45], "O84": [5.72, 6.71, 2.21], "O85": [4.07, 2.23, 9.29], "O86": [0.35, 7.68, 2.18], "O87": [5.6, 0.86, 1.91], "O88": [3.16, 5.25, 2.84], "O89": [2.58, 7.16, 0.89], "O90": [2.0, 10.73, 6.64], "Si91": [8.4, 0.37, 7.3], "Si92": [9.38, 7.33, 10.55], "Si93": [3.4, 1.16, 8.24], "Si94": [4.08, 9.84, 4.34], "Si95": [0.16, 4.71, 7.44], "Si96": [0.42, 7.02, 5.6], "Si97": [2.19, 9.13, 6.43], "Si98": [6.04, 4.7, 7.55], "Si99": [2.03, 2.91, 6.14], "Si100": [2.28, 10.51, 0.27], "Si101": [2.82, 5.51, 4.44], "Si102": [0.88, 1.87, 9.71], "Si103": [1.08, 6.67, 1.13], "Si104": [9.5, 8.98, 8.13], "Si105": [6.31, 7.25, 9.37], "Si106": [10.78, 8.97, 1.37], "Si107": [2.92, 0.9, 2.57], "Si108": [7.98, 2.14, 0.44], "Si109": [8.48, 7.16, 4.46], "Si110": [6.6, 3.36, 4.82], "K111": [0.37, 10.32, 4.27]}}, "gap_in_hse06_ev": 4.27, "gap_in_r2scan_ev": 3.34, "levels": [{"charges": "+1/0", "above_valence_edge_in_hse06_ev": 3.43, "below_conduction_edge_in_hse06_ev": 0.84, "above_valence_edge_in_r2scan_ev": 2.77, "notes_on_hse06": ["Here a carrier lies mainly on the film's atoms beyond the defect's first neighbours at charge 0, in a trap that the film has anyway or that the defect made."]}], "states_in_hse06": [{"charge": "+1", "unpaired_electrons": 0, "lowest_of_the_charges_tried_at_fermi_levels": "below 3.43 eV", "formation_energy_in_r2scan_ev": -3.31, "correction_included_in_hse06_ev": 0.36, "bonds_of_the_added_K": "O at 2.48, N at 2.59, O at 2.66, O at 2.76, O at 2.90, N at 2.99, O at 3.01 Å", "unpaired_electrons_tried_in_either_method": [0], "starts": {"HSE06": 2, "r²SCAN": 8}, "largest_force_ev_per_angstrom": 0.017, "relaxed_positions_of_atoms_that_moved_over_0.15_angstrom": {"N29": [10.2, 10.25, 2.22], "O65": [0.83, 8.48, 6.05], "Si97": [2.28, 9.07, 6.55], "K111": [0.73, 10.31, 4.38]}}, {"charge": "0", "unpaired_electrons": 1, "carriers": "some trapped elsewhere in the film", "lowest_of_the_charges_tried_at_fermi_levels": "above 3.43 eV", "formation_energy_in_r2scan_ev": -0.55, "bonds_of_the_added_K": "O at 2.50, N at 2.54, O at 2.60, O at 2.74, O at 2.85, O at 2.95, N at 3.02 Å", "shortest_new_or_shortened_unbridged_contacts_between_the_films_cations": ["Hf2–Hf18 at 3.83 Å"], "atoms_with_most_spin": [{"atom": "Hf2", "spin": 0.5, "from_the_added_atom_angstrom": 3.6, "bonds": "O at 2.05, N at 2.10, N at 2.12, O at 2.25, N at 2.35, Hf at 3.83 Å"}, {"atom": "Hf18", "spin": 0.13, "from_the_added_atom_angstrom": 5.3, "bonds": "O at 2.01, N at 2.05, O at 2.08, N at 2.08, O at 2.13, Hf at 3.83 Å"}], "unpaired_electrons_tried_in_either_method": [1], "starts": {"HSE06": 3, "r²SCAN": 23}, "largest_force_ev_per_angstrom": 0.018, "relaxed_positions_of_atoms_that_moved_over_0.15_angstrom": {"Hf2": [8.31, 10.4, 3.1], "Hf18": [6.9, 9.13, 6.43], "O42": [8.73, 8.41, 3.36], "O45": [5.18, 10.02, 5.55], "O65": [0.8, 8.47, 6.07], "K111": [0.61, 10.45, 4.54]}}]}